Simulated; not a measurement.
{"formula": "NaTlRaO3", "space_group": "C2/c", "property": "refractive index and optical absorption", "method": {"name": "r²SCAN by independent particles, moved to HSE06's gap, without excitons, local fields, phonons or spin–orbit coupling", "program": "dft", "known_error": "In our tests on 54 crystals with direct gaps over 1.2 eV, it missed the refractive index measured below the gap by 3% on average, while Abbe numbers were about a quarter too high, and absorption near the edge was often only half the measured."}, "notes": ["If p, d or f levels of Tl form a band edge, spin–orbit coupling mixes them, which can brighten a weak or forbidden transition, though not one that parity forbids, and can shrink the spread between polarisations.", "The onsets share the error of HSE06's gap. In our tests on 150 semiconductors to which it gave 1 to 4 eV, HSE06 missed the measured gap by 0.3 eV on average, and was up to about 1 eV too narrow in ionic ones.", "The remaining notes are on the crystal's structure and ground state.", "Nearly all the compounds of Ra from which the hull is built are copies of like elements' compounds, so a missing competing phase is likelier than usual.", "The gap in r²SCAN is typically 20 to 30% too narrow, by our tests."], "values": {"refractive_index_at_long_wavelengths": 2.06, "electronic_permittivity": 4.25, "refractive_index_at_589_nm": 2.18, "refractive_index_at_589_nm_by_polarisation": {"at 5° from a": 2.13, "nearly perpendicular to the ab plane": 2.18, "along b": 2.24}, "birefringence_at_long_wavelengths": 0.096, "birefringence_at_589_nm": 0.105, "abbe_number": null, "onset_of_direct_absorption_at_1_per_μm_eV": 2.53, "onset_above_band_gap_eV": 0.29, "onset_of_direct_absorption_at_10_per_μm_eV": 3.37, "direct_absorption_at_589_nm_per_μm": 0, "efficiency_of_an_ideal_solar_cell_0.5_μm_thick_by_direct_absorption_percent": 10.8}, "structure": {"cell": {"a": 5.938, "b": 11.818, "c": 5.96, "beta": 103.17}, "sites": [["Na", "4e", 0, 0.0614, 0.25], ["Tl", "4e", 0, 0.4402, 0.25], ["Ra", "4e", 0, 0.7547, 0.25], ["O", "4e", 0, 0.2578, 0.25], ["O", "8f", 0.2338, 0.4425, 0.9899]], "relaxed_in": "r²SCAN", "starting_structure": "a guess, made by putting other elements into another crystal's structure, with its cell estimated from like compounds, by learned potentials and a fit to DFT's volumes"}, "ground_state": {"method": "r²SCAN", "program": "dft", "energy_above_hull_meV_per_atom": 0, "magnetic_order": "none"}, "notes_on_the_results": {"notes": ["Every transition is moved up by 0.80 eV, which makes the least direct gap 2.24 eV, as in HSE06. That is also its band gap.", "The transition across r²SCAN's least direct gap, at Γ, is forbidden or nearly so: its Kane energy 2|p|²/m is under 0.01 eV. The first transition at that point whose mean Kane energy is 1 eV or more lies 0.23 eV higher.", "Some polarisation reaches 1 per μm at 2.48 eV, and at 2.67 eV all of them do, a spread of 0.19 eV. The first polarisation lies at 45° from c and the last along b, 90° apart.", "Up to 9 eV, the mean ε₂, smoothed by 0.1 eV, has peaks of 2.8 at 5.0 eV and 3.5 at 6.9 eV.", "The mean index rises by 0.1772 from 656 to 486 nm, for an Abbe number of 6.7, which doesn't count, since the crystal absorbs at or near those wavelengths.", "Sunlight (AM1.5G) offers 10.0 mA/cm² above the band gap of 2.24 eV, of which a film 500 nm thick on a mirror, with no reflection at its front, absorbs 6.1. With only the radiative loss of a perfect absorber with that gap, a film's efficiency would be 10.8%."]}, "run_times": {"this_property": ["HSE06 single point with band energies (12 atoms, 90 k-points, bands at 5 k-points): 39 s on 32 vCPUs (Intel Xeon).", "r²SCAN single point with independent-particle optics, 2 runs (12 atoms, 90 k-points): 24 s (1 k-point for the optics, 27 empty bands) and 8.4 min (52 empty bands, k·p interpolation between the k-points) on 4 vCPUs (Intel Xeon).", "Together these used 56 vCPU-minutes."]}}